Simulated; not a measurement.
{"formula": "HfTi3Ru2", "space_group": "P4/mmm", "property": "plasma frequency and Fermi velocity", "method": {"name": "r²SCAN", "program": "The DFT code and BoltzTraP2 26.3.1", "known_error": "In our tests on 28 metals, its plasma frequencies missed the measured ones by 13% in the median and were mostly too high, most of all in the magnets Fe and FeSn, at 1.7 and 2.6 times the measured."}, "notes": ["BoltzTraP2 interpolated the bands from 510 irreducible k-points. The sums over the Fermi surface are at 300 K, without spin–orbit coupling. The plasma frequency is Drude's, unscreened. All electrons are taken to have one mean free path λ, which isn't calculated. Correlations that make electrons heavier are left out."], "structure": {"cell": {"a": 3.089, "c": 10.08}, "sites": [["Hf", "1a", 0, 0, 0], ["Ti", "1d", 0.5, 0.5, 0.5], ["Ti", "2h", 0.5, 0.5, 0.1996], ["Ru", "2g", 0, 0, 0.3479]], "relaxed_in": "r²SCAN", "starting_structure": "a calculated one from the Alexandria database"}, "values": {"plasma_frequency_eV": 3.9, "rms_fermi_velocity_1e5_m_per_s": 3.84, "resistivity_times_mean_free_path_1e-16_ohm_m2": 13.3, "lowest_plasma_frequency_eV": 3.17, "highest_plasma_frequency_eV": 4.21, "resistivity_times_mean_free_path_along_best_axis_1e-16_ohm_m2": 11.6, "resistivity_times_mean_free_path_along_worst_axis_1e-16_ohm_m2": 18.8}, "ground_state": {"method": "r²SCAN", "program": "dft", "energy_above_hull_meV_per_atom": 49, "magnetic_order": "none"}, "notes_on_the_results": {"notes": ["The plasma frequency is 4.21 eV in the ab plane and 3.17 along c, with a root mean square of 3.90. On their own k-mesh, these sums have 0.63 states per eV and atom at the Fermi level.", "The resistivity times λ is 11.6 × 10⁻¹⁶ Ω m² in the ab plane and 18.8 along c, with a harmonic mean of 13.3."]}, "run_times": {"this_property": ["r²SCAN single point with band energies, 4 runs (6 atoms, 486 k-points): from 20 s (bands at 84 k-points) to 34 s (bands at 320 k-points) on 4 vCPUs (Intel Xeon), summing to 1.9 min.", "r²SCAN single point with band energies (6 atoms, 486 k-points, bands at 510 k-points): 19 s on 16 vCPUs (Intel Xeon).", "BoltzTraP2, band interpolation and Boltzmann transport, 3 runs (6 atoms, 5 bands): from 3 s (84 irreducible k-points) to 5 s (510 irreducible k-points) on 4 vCPUs (AMD EPYC), summing to 11 s.", "Together these used 13 vCPU-minutes."]}}